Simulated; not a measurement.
{"formula": "Ni5Al6", "space_group": "Immm", "property": "Bader charges", "method": {"name": "r²SCAN, with Bader's analysis of the density", "program": "our DFT code", "known_error": "In our tests on over 100 crystals, our DFT code's and VASP's mean charges of an element differed by 0.01 e in the median, and by about 0.3 e at most, in perchlorates, where our DFT code's match a calculation with all the electrons."}, "notes": ["Sites are numbered by element in the order of the structure's list, and are given only where an element's atoms differ by 0.05 e or more.", "A Bader charge is not an oxidation state: in a salt it's usually smaller, and in an alloy it also counts how the atoms share the space.", "Our own script averages the atoms' charges, and gives any maximum of the density on a bond between two like atoms of a non-metal or metalloid to those atoms.", "Electrons between the atoms, as in an electride, count as an atom's unless the density has a maximum there."], "values": {"mean_charges_e": {"Ni": -2.14, "Al": 1.78}, "charges_of_unlike_sites_e": {"Ni1": -2.59, "Ni2": -2.49, "Ni3": -1.56, "Al1": 1.71, "Al2": 1.82}, "mean_basin_volumes_Å3": {"Ni": 19.5, "Al": 6.7}}, "structure": {"cell": {"a": 4, "b": 5.769, "c": 11.925}, "sites": [["Ni", "2a", 0, 0, 0], ["Ni", "4i", 0, 0, 0.326], ["Ni", "4j", 0.5, 0, 0.1666], ["Al", "4h", 0, 0.2364, 0.5], ["Al", "8l", 0, 0.2574, 0.1615]], "relaxed_in": "r²SCAN", "starting_structure": "a calculated one from the Alexandria database"}, "ground_state": {"method": "r²SCAN", "program": "our DFT code", "energy_above_hull_meV_per_atom": 24, "magnetic_order": "none"}, "run_times": {"this_property": ["Our DFT code, r²SCAN single point with Bader charges (11 atoms, 648 k-points): 55 s on 4 vCPUs (AMD EPYC)."]}}